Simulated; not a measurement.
{"formula": "Ba2WO3F4", "space_group": "Cc", "property": "Seebeck coefficient against doping and temperature", "of": {"carriers": "electrons"}, "method": {"name": "Boltzmann equation at a constant relaxation time, on r²SCAN's bands with spin–orbit coupling", "program": "The DFT code and BoltzTraP2 26.3.1"}, "notes": ["BoltzTraP2 interpolated the bands from 255 k-points that symmetry leaves distinct, and misses further points near the edges by about 1 meV.", "Each mass is that of one parabolic band with as many electrons and the same conductivity or Seebeck coefficient.", "While one sign of carrier conducts, the coefficient depends on how the relaxation time changes with energy, and not on its length. The second set of values has scattering in proportion to the density of states, which in doped crystals missed measurements by more, nearly always falling short, and sometimes had the wrong sign.", "The highest power factor is sought among the dopings of 10¹⁷ to 10²¹ per cm³ that give the coefficient the carriers' own sign, and leave the Fermi level within 0.5 eV of the gap.", "Doping only moves the Fermi level in the static crystal's bands, which is crude at 10²¹ per cm³. Phonon drag and polarons are left out, and whether the crystal can be so doped or so heated isn't calculated.", "The remaining notes are on the crystal's structure and ground state.", "In a wide-gap oxide of Ti, V, Nb, Ta, Mo or W, the gap in r²SCAN is typically 0 to 15% below the measured edge of absorption, by our tests.", "With spin–orbit coupling a gap in r²SCAN is usually too narrow, so it needn't be nearer the real one than the gap without."], "caution": "Some of these results are doubtful; see the notes after them.", "values": {"net_doping_per_cm3": [1e+18, 1e+19, 1e+20, 1e+21], "seebeck_coefficient_microvolt_per_K": {"300 K": [-714, -516, -317, -111], "600 K": [-752, -553, -354, -147], "900 K": [-773, -575, -376, -172]}, "seebeck_coefficient_with_scattering_by_density_of_states_microvolt_per_K": {"300 K": [-732, -534, -338, -147], "600 K": [-783, -585, -386, -176], "900 K": [-792, -593, -394, -183]}, "seebeck_coefficient_by_axis_microvolt_per_K": {"best conducting": {"300 K": [-718, -519, -320, -113], "600 K": [-753, -555, -355, -148], "900 K": [-774, -576, -377, -172]}, "second": {"300 K": [-638, -440, -240, -22], "600 K": [-674, -476, -276, -68], "900 K": [-710, -511, -313, -120]}, "third": {"300 K": [-638, -440, -240, -26], "600 K": [-676, -478, -278, -71], "900 K": [-709, -510, -312, -117]}}, "conductivity_over_relaxation_time_1e18_per_ohm_m_s": {"300 K": [0.01, 0.1, 1.0, 11], "600 K": [0.011, 0.11, 1.1, 11], "900 K": [0.01, 0.1, 1.0, 10]}, "conductivity_over_relaxation_time_by_axis_1e18_per_ohm_m_s": {"best conducting": {"300 K": [0.03, 0.3, 3.0, 32], "600 K": [0.031, 0.31, 3.1, 32], "900 K": [0.031, 0.31, 3.1, 31]}, "second": {"300 K": [0.00066, 0.0066, 0.062, 0.32], "600 K": [0.00036, 0.0036, 0.034, 0.22], "900 K": [0.00025, 0.0025, 0.025, 0.18]}, "third": {"300 K": [0.00062, 0.0062, 0.058, 0.3], "600 K": [0.00034, 0.0034, 0.033, 0.21], "900 K": [0.00024, 0.0024, 0.024, 0.17]}}, "fermi_level_above_the_conduction_band_bottom_eV": {"300 K": [-0.15, -0.1, -0.03, 0.05], "600 K": [-0.35, -0.23, -0.11, 0.04], "900 K": [-0.55, -0.37, -0.19, 0.02]}, "conductivity_mass_in_electron_masses": {"300 K": [2.7, 2.7, 2.7, 2.6], "600 K": [2.7, 2.7, 2.7, 2.6], "900 K": [2.7, 2.7, 2.7, 2.7]}, "seebeck_mass_in_electron_masses": {"300 K": [5.5, 5.5, 5.4, 4.1], "600 K": [3.7, 3.7, 3.6, 3.0], "900 K": [2.9, 2.9, 2.9, 2.5]}, "highest_power_factor_over_relaxation_time_1e10_W_per_m_K2_s": {"300 K": 16, "600 K": 24, "900 K": 31}, "doping_at_that_power_factor_per_cm3": {"300 K": 5e+20, "600 K": 7e+20, "900 K": 9e+20}, "seebeck_coefficient_at_that_power_factor_microvolt_per_K": {"300 K": -178, "600 K": -183, "900 K": -186}, "gap_of_these_bands_eV": 4.13}, "structure": {"cell": {"a": 11.481, "b": 9.438, "c": 7.186, "beta": 126.06}, "sites": [["Ba", "4a", 0, 0.1181, 0], ["Ba", "4a", 0.2076, 0.3246, 0.6716], ["W", "4a", 0.3827, 0.031, 0.5483], ["O", "4a", 0.0583, 0.4077, 0.1783], ["O", "4a", 0.2833, 0.1835, 0.3929], ["O", "4a", 0.3674, 0.0607, 0.7919], ["F", "4a", 0.0022, 0.1507, 0.3785], ["F", "4a", 0.1886, 0.0834, 0.893], ["F", "4a", 0.32, 0.4628, 0.0567], ["F", "4a", 0.4619, 0.1664, 0.1905]], "relaxed_in": "r²SCAN", "starting_structure": "a calculated one from the Materials Project"}, "ground_state": {"method": "r²SCAN", "program": "dft", "energy_above_hull_meV_per_atom": 0, "magnetic_order": "none"}, "notes_on_the_results": {"notes": ["The bands have a gap of 4.13 eV, against a gap of 4.24 eV without spin–orbit coupling.", "Within 0.3 eV of their bottom, the conduction bands have minima at the zone-boundary point k = (0, 1, 0) (one valley). Here k is in the reciprocal axes of the conventional cell. Valleys with a barrier of under 15 meV between them count as one.", "The values without an axis are for grains of all orientations side by side. In so low a symmetry the axes are the conductivity's principal ones, which are found anew at each doping and temperature. It can conduct under 5% as well along the second and along the third as it does at best, so the coefficient there is of little use."], "on_the_method": {"known_error": "In our only tests with gaps over 1 eV in r²SCAN, on three oxides and TiCoSb, whose gaps reach 2.2 eV, it fell short of all 14 measured coefficients, typically by a third."}}, "run_times": {"this_property": ["r²SCAN+SOC single point with band energies, 3 runs (20 atoms, 32 k-points): from 59 s (bands at 53 k-points) to 3.3 min (bands at 190 k-points) on 16 vCPUs (AMD EPYC), summing to 6.0 min.", "BoltzTraP2, band interpolation and Boltzmann transport (20 atoms, 44 bands, 255 irreducible k-points): 8 s on 4 vCPUs (AMD EPYC).", "BoltzTraP2, band interpolation and search for valleys (20 atoms, 44 bands, 255 irreducible k-points): 3 s on 4 vCPUs (AMD EPYC).", "Together these used 96 vCPU-minutes."]}}